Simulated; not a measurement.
{"formula": "Tl2CaPbI6", "space_group": "R3", "property": "electric field gradients and quadrupole couplings", "method": {"name": "r²SCAN+rVV10", "program": "dft", "known_error": "In our tests on 74 crystals, 83 quadrupole couplings of various elements lay typically 10% from the measured ones, and within 25% four times in five, though small ones can be far off."}, "notes": ["The gradients are for atoms at rest. Vzz is the tensor's principal value of largest size. A coupling is the size of eQVzz/h, for the isotope's tabulated quadrupole moment Q (Stone, IAEA, INDC(NDS)-0833, 2021). A site's number counts its element's sites in the structure's order.", "Spin–orbit coupling is left out, which can move the gradients at and beside Tl, Pb and I. In our tests it moved some heavy elements' by next to nothing, and Bi's in Bi₂Se₃ by over half.", "We haven't compared a gradient at Tl1, Tl2 and Pb with measurement, so the known error doesn't cover it.", "The remaining notes are on the crystal's structure and ground state.", "Without spin–orbit coupling, the gap in r²SCAN+rVV10 of a halide of Tl or Pb is typically about 10% too narrow.", "With spin–orbit coupling a gap in r²SCAN+rVV10 is usually too narrow, so it needn't be nearer the real one than the gap without."], "values": {"sites": {"Tl1": {"Vzz_1e21_V_per_m2": 3.94, "asymmetry": 0.0}, "Tl2": {"Vzz_1e21_V_per_m2": 3.91, "asymmetry": 0.0}, "Ca": {"Vzz_1e21_V_per_m2": 0.24, "asymmetry": 0.0, "isotope": "43Ca", "quadrupole_coupling_size_MHz": 0.238, "highest_NQR_line_MHz": 0.051}, "Pb": {"Vzz_1e21_V_per_m2": 1.52, "asymmetry": 0.0}, "I1": {"Vzz_1e21_V_per_m2": 17.3, "asymmetry": 0.5, "Vzz_axis": "towards a neighbouring Pb", "isotope": "127I", "quadrupole_coupling_size_MHz": 288, "highest_NQR_line_MHz": 82.7}, "I2": {"Vzz_1e21_V_per_m2": 18.6, "asymmetry": 0.51, "Vzz_axis": "towards a neighbouring Pb", "isotope": "127I", "quadrupole_coupling_size_MHz": 309, "highest_NQR_line_MHz": 88.7}}}, "structure": {"cell": {"a": 8.464, "c": 21.197}, "sites": [["Tl", "3a", 0, 0, 0], ["Tl", "3a", 0, 0, 0.4968], ["Ca", "3a", 0, 0, 0.7047], ["Pb", "3a", 0, 0, 0.2057], ["I", "9b", 0.0597, 0.3379, 0.7808], ["I", "9b", 0.0639, 0.7126, 0.2823]], "relaxed_in": "r²SCAN+rVV10", "starting_structure": "a calculated one from the Alexandria database"}, "ground_state": {"method": "r²SCAN+rVV10", "program": "dft", "energy_above_hull_meV_per_atom": 54, "magnetic_order": "none"}, "notes_on_the_results": {"notes": ["By Löwdin's projections, I1's p orbital along the axis of Vzz holds 1.70 electrons, and the two across it 1.82 each on average; I2's p orbital along the axis of Vzz holds 1.69 electrons, and the two across it 1.82 each on average. These counts move charge from anions to cations, so they compare only between sites with like neighbours, and to about 0.03 electron. In our tests an imbalance of under 0.2 electron followed the gradient poorly."]}, "run_times": {"this_property": ["r²SCAN+rVV10 single point with electric field gradients (10 atoms, 98 k-points): 45 s on 4 vCPUs (Intel Xeon).", "r²SCAN+rVV10 single point (10 atoms, 98 k-points): 72 s on 4 vCPUs (Intel Xeon).", "Together these used 7.8 vCPU-minutes."]}}